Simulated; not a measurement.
{"molecule": "Si(OH)", "what": "The cross section and rate for the ionisation of hydroxosilicon by electrons, with its polarisability, in the gas", "formula": "HOSi", "ligands": {"OH": "hydroxo"}, "about": "Each species is calculated as one molecule in vacuum, in its lowest form found. Molecules are chosen to fill series, and some have never been made.", "series": ["The ions of M(OH), in the gas", "The ions of SiX, in the gas", "The ions of SiHₙ(OH), in the gas", "The ions of SiMeₙ(OH), in the gas", "The ions of SiFₙ(OH), in the gas", "The ions of SiClₙ(OH), in the gas", "The ions of Si(NMe2)ₙ(OH), in the gas", "The ions of Si(OH)ₙ, in the gas", "The ions of Si(OH)(OMe)ₙ, in the gas", "The ions of Si(OH)(OEt)ₙ, in the gas", "The ions of Si(OH)(OtBu)ₙ, in the gas"], "method": {"structure": "The lowest form found of the neutral, a doublet, from starts that the learned potential OrbMol-v2 proposed. It was relaxed in ωB97X-D3(BJ), in PySCF.", "cross_section": "The binary-encounter-Bethe (BEB) model of Kim and Rudd (Phys. Rev. A 50, 3954), a formula with no fitted constant, on the binding and kinetic energies of Hartree–Fock orbitals from PySCF 2.15.1. Those are in def2-TZVP. The level with the largest share (96%) of the orbital that ωB97X-D3(BJ)'s ion lacks is moved to ωB97M-V's vertical ionisation energy, as is any that lies above that, and the others keep Hartree–Fock's energies, which are often too deep. The rates depend strongly on those levels, so they're rougher than the peak. It's the total over all the ions that a collision gives, but leaves out excitation followed by autoionisation. Orbitals of like energies are listed together. Atoms beyond Ne have that basis uncontracted, and SBKJC core potentials, after Huo and Kim (Chem. Phys. Lett. 319, 576). Ionisation from those cores is left out.", "on_G₀W₀'s_levels": "The same sum, on ωB97X-D3(BJ)'s orbitals in that basis, with their binding energies from PySCF's G₀W₀ (density-fitted, by analytic continuation), and with no level moved. Each estimates a band of the photoelectron spectrum, without spin–orbit coupling, though beyond about 20 eV a real band often breaks up into satellites. Levels that DFT puts deeper than 40 eV only keep DFT's energies, and are marked so. A level's make-up is Löwdin's, in the free atoms' orbitals. Each spin has levels of its own, which only roughly stand for the ion's multiplets.", "dipole_and_polarisability": "ωB97M-V without its VV10 term, in PySCF, with all electrons in x2c-TZVPPall and diffuse functions. The polarisability is the electronic part alone, from the dipole in small static fields."}, "checks_against_measurements": ["On 13 measured peak cross sections of main-group molecules (etchants, CO2 and halides of Si, Ga, Ge and Sn), BEB on Hartree–Fock's levels is off by a mean of 1.54 Å² (20.6%), and it misses the limits that were set beforehand (20% in values, 50% in their differences, and 85% of those with the right sign). Its mean signed error is -9.8%, and its largest is 3.71 Å². Its differences between related molecules are 38% off, and 10 of the 11 that are clearly not zero have the right sign. On those 13, BEB on G₀W₀'s levels is off by 22.7%, and misses the limits too. On 7 more (alcohols, oxides of nitrogen and C2H2), which are too few to judge, the two are off by 12.5% and 20.6%, or 16.1% and 19.5% with a rough value for SiMe4.", "The rates, and the cross sections away from the peak, aren't checked.", "On 240 measured photoelectron bands up to 20 eV, of 50 small closed-shell molecules with no metal (matched in order), G₀W₀ is off by a mean of 0.24 eV (1.6%) and at most 1.0 eV, which passes the limit of 3% that was set beforehand. On 58 measured first bands of closed shells, many with heavy atoms, G₀W₀ is off by a mean of 0.15 eV (1.3%) and at most 0.5 eV, which passes the limit of 3% that was set beforehand. Radicals' aren't checked.", "On 16 measured polarisabilities (of hydrides, halides, three metallocenes and OsO4), ωB97M-V is off by a mean of 0.31 Å³ (3.6%), which passes the limit of 6% that was set beforehand, as do its trends. It had no case like this one, so this counts as unchecked."], "vertical_ionisation_energy_eV": {"ωB97M-V": 6.8, "PBE0-D3(BJ)": 7.15, "r²SCAN-D4": 7.19, "B2GP-PLYP-D3(BJ)": 6.97, "CCSD(T)": 7.0}, "Hartree–Fock_orbitals_[binding_eV,kinetic_eV,electrons]": [[7.3, 14.8, 1, "moved to the ionisation energy"], [11.0, 17.3, 1], [12.5, 23.6, 1], [14.6, 54.9, 2], [15.8, 54.0, 1], [16.7, 51.2, 1], [20.1, 46.2, 1], [20.5, 43.4, 1], [36.8, 71.4, 2], [559.9, 794.4, 2]], "BEB_cross_section_Å²": {"8 eV": 0.315, "10 eV": 0.809, "12 eV": 1.27, "15 eV": 2.02, "20 eV": 3.18, "30 eV": 4.64, "50 eV": 5.55, "70 eV": 5.59, "100 eV": 5.26, "200 eV": 4.02, "500 eV": 2.32, "1000 eV": 1.39}, "its_peak": {"eV": 61, "Å²": 5.62}, "BEB_rate_coefficient_for_Maxwellian_electrons_m³_per_s": {"kT = 2 eV": {"value": 8.5e-16, "with_the_methods'_highest_and_lowest_ionisation_energies": [6.6e-16, 8.5e-16]}, "kT = 3 eV": {"value": 3.8e-15, "with_the_methods'_highest_and_lowest_ionisation_energies": [3.1e-15, 3.8e-15]}, "kT = 5 eV": {"value": 1.5e-14, "with_the_methods'_highest_and_lowest_ionisation_energies": [1.3e-14, 1.5e-14]}, "kT = 10 eV": {"value": 5.4e-14, "with_the_methods'_highest_and_lowest_ionisation_energies": [5e-14, 5.4e-14]}}, "on_G₀W₀'s_levels": {"G₀W₀_levels_[binding_eV,kinetic_eV,electrons,make-up]": [[7.1, 15.8, 1, "92% Si 3p"], [11.2, 23.4, 1, "59% Si 3s, 20% O 2p"], [12.0, 28.8, 1, "51% Si 3s, 29% O 2p"], [13.3, 54.9, 2, "90% O 2p"], [14.5, 51.3, 1, "74% O 2p"], [15.0, 48.1, 1, "66% O 2p"], [19.0, 44.4, 2, "68% O 2p"], [31.9, 71.9, 2, "73% O 2s"], [523.6, 793.8, 2, "100% O 1s", "DFT's"]], "BEB_cross_section_Å²": {"8 eV": 0.205, "10 eV": 0.649, "12 eV": 1.06, "15 eV": 1.85, "20 eV": 3.11, "30 eV": 4.67, "50 eV": 5.7, "70 eV": 5.79, "100 eV": 5.48, "200 eV": 4.22, "500 eV": 2.44, "1000 eV": 1.47}, "its_peak": {"eV": 63, "Å²": 5.81}, "BEB_rate_coefficient_for_Maxwellian_electrons_m³_per_s": {"kT = 2 eV": 6.8e-16, "kT = 3 eV": 3.3e-15, "kT = 5 eV": 1.4e-14, "kT = 10 eV": 5.3e-14}, "agreement": "Its first level, at 7.10 eV, is 4% above ωB97M-V's vertical ionisation energy. Its peak is 3% above that on Hartree–Fock's levels, and its rate at kT = 3 eV is 14% below theirs."}, "in_ωB97M-V": {"dipole_moment_D": 1.38, "mean_polarisability_Å³": 6.38}, "atoms_in_ωB97X-D3(BJ)_Å": "Si 0.000 0.000 0.000; O 0.521 -0.097 1.565; H 0.686 -0.964 1.949", "run_times": ["ωB97X-D3(BJ) relaxations of a neutral species, with its vibrations, and its single points in four functionals and with spin–orbit coupling, and its ions at that structure, its Hartree–Fock orbitals and its dipole in small fields, in PySCF (3 atoms): 71 s on 4 vCPUs (AMD EPYC).", "ωB97X-D3(BJ) single points of a neutral and its cation, with the neutral's Hartree–Fock orbitals and G0W0 levels, in PySCF (3 atoms): 15 s on 4 vCPUs (AMD EPYC)."]}